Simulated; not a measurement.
{"material": "amorphous SiO₂/largely crystalline HfO₂ with an oxide layer of 75% Sn and 25% Ce", "family": "dipole layers between amorphous silica and largely crystalline hafnia", "design": {"dopant": "Sn", "codopant": "Ce", "share": 25}, "added_cations_1e14_per_cm2": {"Ce": 1.81, "Sn": 5.44}, "method": "Learned potentials made this structure. NEP89 quenched the two films, and PET-MAD relaxed them, and then, with every mass set to 25 u, melted the middle of the stack at 5000 K, held it at 3200 K for 4.5 ps, cooled it to 1400 K in 9 ps and then to 100 K, and relaxed it. r²SCAN at 500 eV (PAW, Γ point, dipole correction) then relaxed it for up to 12 steps, towards 0.12 eV/Å. Atoms tagged 0 stayed where the potentials put them, and those tagged 2 moved as one body. The undoped stacks' and crystalline oxides' values were calculated beforehand in the DFT code, with the same PAW files. A threshold shift is the vacuum step of a blank, which is the same stack with a layer of HfO₂, less this stack's.", "check_against_measurements": "This method missed its check: for six elements, differences between mean shifts were 0.32 V off, where 0.25 was allowed and predicting no change gives 0.44. That supports a large change's direction, and not its size. The other quantities are unchecked. No measured shift was compared for Ce. No measured shift was compared for Sn.", "limits": "There is no silicon channel, gate metal or fixed charge, and the layer was put at the interface by hand. The potentials have no explicit long-range electrostatics. PET-MAD's energies favour large dipoles more than r²SCAN's do, so it probably exaggerates differences between layers. The slab's free faces can set its gap. The melt's height is fixed by an assumed volume for each oxide, which the added thickness mostly repeats.", "note": "This is one small glass. Its step scatters from glass to glass by 0.6 to 1.2 V, depending on the layer, so only the mean of many is a prediction. A state's shares are as the DFT code divides it among the atoms, and another division would give other shares.", "zero_of_the_shifts": "The blank only adds HfO₂ to HfO₂, which should shift nothing, yet its vacuum step lies 0.26 ± 0.05 V from that of the stack with no layer, for an unknown cause. So the zero of these shifts is unsure by about that much, and those from the blank were mostly more negative than the measured ones. This layer's mean shift is negative from the blank and positive from the stack with no layer, so the calculation doesn't show which way it moves a threshold.", "threshold_shift_of_all_cells_V": {"mean": -0.17, "standard_error": 0.061, "cells": 120, "mean_from_the_stack_with_no_layer": 0.108}, "r2SCAN": {"vacuum_step_hafnia_less_silica_eV": -1.067, "slab_gap_eV": 0.949, "highest_filled_state_shares": {"Si": 0.0, "O": 0.95, "Hf": 0.05, "Sn": 0.0, "Ce": 0.0}, "lowest_empty_state_shares": {"Si": 0.0, "O": 0.03, "Hf": 0.0, "Sn": 0.0, "Ce": 0.97}, "threshold_shift_V": -0.712, "largest_force_left_eV_per_angstrom": 0.078, "dopants": {"Ce": {"effective_coordination_number": 4.58, "oxygen_bond_angstrom": 2.208, "share_of_its_oxygens_on_Si": 0.64, "share_of_its_oxygens_on_Hf": 0.36}, "Sn": {"effective_coordination_number": 4.78, "oxygen_bond_angstrom": 2.007, "share_of_its_oxygens_on_Si": 0.4, "share_of_its_oxygens_on_Hf": 0.4}}, "Si_O_Si_bridges": 38, "oxygens_on_one_Si": 20, "O_O_bonds": 0}, "structure_from_the_learned_potentials": {"cell_angstrom": [10.5, 10.5, 30.0], "elements": "Si O O Si O O O O O O O O O O Si O O O O Si O Si O Si O O O Si O O Si O Si Si O O O O O Si O O Si Si Si Si Si O O O O O O Si Si O O O Si Si Si Si O O O O O O Si Si O O O O O Hf O O Hf Hf O O O Hf Hf O Hf O Hf O O Hf O O O O O O O O O O Hf Hf O Hf O Hf Hf Hf O O Hf O O O O O O O O Hf O O O O O O Hf O O Hf O Hf Hf O Hf O Hf Hf Hf O O O O O O O Sn O Ce O Sn O O O O O O O Sn Ce Sn Sn O O O Sn", "tags": "011000001100101101111111010100100110011011101011111001101100001100000110122221121212221222111222221221211121111121112211121121211222111122212122111111111111111111111111", "positions_angstrom": [[5.218, 5.362, 8.228], [9.11, 5.071, 13.341], [8.514, 3.49, 9.594], [4.324, 3.213, 6.339], [1.137, 1.319, 6.155], [6.629, 0.207, 6.357], [0.399, 10.289, 8.309], [4.559, 6.758, 7.669], [2.861, 4.668, 9.999], [0.646, 5.033, 15.47], [2.836, 3.386, 5.697], [2.194, 7.564, 6.885], [0.947, 8.449, 10.205], [7.838, 1.337, 8.474], [1.651, 3.67, 9.499], [8.437, 6.033, 9.984], [4.456, 1.588, 6.468], [9.026, 9.283, 9.946], [6.675, 7.329, 11.433], [3.02, 5.266, 11.547], [5.675, 5.602, 9.739], [4.244, 9.956, 9.645], [3.05, 0.312, 10.323], [6.947, 3.078, 16.291], [0.028, 6.51, 5.736], [8.815, 1.209, 10.928], [10.154, 7.907, 7.89], [1.513, 0.689, 14.107], [5.563, 3.87, 5.463], [4.366, 4.037, 7.761], [2.631, 1.523, 11.328], [4.326, 9.26, 6.516], [7.028, 4.199, 6.165], [9.315, 4.838, 9.312], [9.793, 9.657, 12.479], [3.38, 8.829, 8.881], [7.637, 2.713, 6.373], [4.932, 9.256, 10.936], [1.74, 0.773, 12.481], [1.472, 2.885, 6.433], [10.408, 2.693, 17.182], [7.255, 9.875, 11.834], [6.118, 8.757, 11.935], [0.607, 7.782, 6.566], [10.254, 1.373, 16.224], [0.201, 0.11, 6.687], [8.757, 10.129, 11.319], [7.006, 4.728, 11.732], [1.21, 9.581, 14.209], [10.42, 6.972, 20.341], [5.889, 4.287, 15.987], [1.792, 2.91, 8.025], [9.182, 0.542, 6.376], [6.968, 5.937, 10.684], [7.86, 2.058, 9.908], [9.522, 5.233, 7.786], [6.355, 2.201, 10.464], [1.6, 2.433, 10.522], [10.381, 8.952, 9.122], [7.81, 1.194, 6.873], [5.103, 0.162, 6.909], [3.623, 8.076, 7.455], [0.338, 4.583, 9.788], [1.822, 4.567, 12.419], [5.194, 0.178, 8.517], [0.514, 9.245, 5.852], [6.644, 5.122, 7.46], [0.252, 3.848, 5.96], [9.777, 5.136, 6.199], [6.517, 8.21, 14.782], [6.369, 1.641, 16.685], [8.309, 4.967, 5.477], [7.491, 1.124, 19.292], [5.458, 8.459, 22.713], [5.459, 5.74, 22.528], [1.961, 6.994, 24.11], [1.96, 5.741, 22.528], [3.862, 4.572, 20.845], [8.998, 5.603, 20.227], [5.456, 1.739, 24.101], [8.848, 0.632, 16.31], [3.706, 0.446, 24.466], [3.728, 9.961, 20.715], [7.207, 9.577, 22.998], [0.208, 4.332, 23.016], [1.955, 3.214, 22.72], [5.592, 0.268, 20.345], [7.204, 2.886, 24.536], [8.955, 1.739, 24.104], [8.958, 3.217, 22.723], [8.291, 3.335, 15.392], [6.403, 5.866, 17.259], [3.483, 2.235, 17.535], [7.207, 8.141, 24.532], [1.951, 0.491, 22.515], [8.962, 5.745, 22.534], [8.954, 0.492, 22.515], [1.96, 8.461, 22.712], [8.154, 5.932, 16.231], [0.206, 2.886, 24.537], [5.456, 0.488, 22.514], [2.864, 1.058, 14.882], [3.708, 4.329, 23.008], [9.578, 4.609, 16.56], [2.068, 4.632, 18.848], [5.306, 5.939, 20.27], [3.709, 8.143, 24.531], [1.738, 6.157, 20.22], [6.999, 3.164, 19.474], [0.37, 3.293, 19.26], [7.356, 6.261, 19.155], [3.605, 7.147, 20.382], [5.459, 6.993, 24.111], [10.171, 8.119, 16.154], [7.997, 7.904, 14.106], [2.093, 10.067, 18.702], [7.204, 0.444, 24.471], [3.711, 5.698, 24.483], [2.154, 2.334, 20.029], [5.5, 9.85, 18.588], [5.05, 7.026, 18.311], [3.709, 9.577, 22.994], [6.957, 4.589, 20.943], [5.191, 2.175, 19.964], [7.209, 5.698, 24.488], [6.67, 9.295, 15.952], [8.959, 8.464, 22.72], [0.257, 9.648, 20.926], [9.018, 10.483, 20.287], [5.458, 3.213, 22.717], [0.216, 5.698, 24.491], [1.954, 1.739, 24.103], [3.515, 9.187, 16.787], [1.758, 0.453, 20.435], [7.258, 10.495, 17.356], [7.214, 9.673, 20.927], [0.21, 9.579, 22.996], [0.203, 0.444, 24.472], [8.961, 6.996, 24.117], [3.754, 8.515, 18.68], [7.208, 4.331, 23.013], [0.404, 4.531, 20.906], [3.706, 2.887, 24.532], [0.213, 8.142, 24.53], [2.867, 6.887, 11.654], [5.598, 8.654, 13.47], [10.427, 1.342, 19.778], [5.913, 6.84, 15.402], [2.94, 0.546, 16.798], [0.258, 1.59, 14.665], [1.872, 8.673, 12.006], [9.152, 9.491, 18.535], [9.867, 8.601, 14.268], [6.348, 3.154, 13.681], [1.802, 7.57, 18.528], [0.505, 7.292, 13.206], [10.004, 5.105, 18.426], [7.604, 3.76, 17.677], [0.849, 0.255, 16.758], [3.907, 2.152, 11.984], [5.532, 3.239, 11.918], [7.178, 5.056, 14.051], [0.469, 8.894, 17.774], [0.499, 5.34, 13.579], [8.91, 3.461, 19.931], [5.363, 4.493, 18.739], [4.44, 4.888, 12.166], [3.649, 3.363, 19.163]]}, "structure_after_r2SCAN": {"cell_angstrom": [10.5, 10.5, 30.0], "elements": "Si O O Si O O O O O O O O O O Si O O O O Si O Si O Si O O O Si O O Si O Si Si O O O O O Si O O Si Si Si Si Si O O O O O O Si Si O O O Si Si Si Si O O O O O O Si Si O O O O O Hf O O Hf Hf O O O Hf Hf O Hf O Hf O O Hf O O O O O O O O O O Hf Hf O Hf O Hf Hf Hf O O Hf O O O O O O O O Hf O O O O O O Hf O O Hf O Hf Hf O Hf O Hf Hf Hf O O O O O O O Sn O Ce O Sn O O O O O O O Sn Ce Sn Sn O O O Sn", "tags": "011000001100101101111111010100100110011011101011111001101100001100000110122221121212221222111222221221211121111121112211121121211222111122212122111111111111111111111111", "positions_angstrom": [[5.218, 5.362, 8.228], [9.268, 4.979, 13.302], [8.612, 3.454, 9.608], [4.324, 3.213, 6.339], [1.137, 1.319, 6.155], [6.629, 0.207, 6.357], [0.399, 10.289, 8.309], [4.559, 6.758, 7.669], [2.919, 4.632, 9.997], [0.815, 4.88, 15.478], [2.836, 3.386, 5.697], [2.194, 7.564, 6.885], [0.962, 8.462, 10.203], [7.838, 1.337, 8.474], [1.686, 3.657, 9.503], [8.479, 6.01, 9.986], [4.456, 1.588, 6.468], [9.038, 9.253, 9.967], [6.739, 7.34, 11.392], [3.079, 5.241, 11.535], [5.707, 5.584, 9.737], [4.276, 9.932, 9.652], [3.084, 0.271, 10.355], [7.145, 2.958, 16.306], [0.028, 6.51, 5.736], [8.884, 1.174, 10.925], [10.154, 7.907, 7.89], [1.703, 0.632, 14.138], [5.563, 3.87, 5.463], [4.366, 4.037, 7.761], [2.693, 1.516, 11.327], [4.326, 9.26, 6.516], [7.028, 4.199, 6.165], [9.364, 4.825, 9.313], [9.889, 9.617, 12.48], [3.38, 8.829, 8.881], [7.637, 2.713, 6.373], [4.996, 9.247, 10.944], [1.868, 0.755, 12.514], [1.472, 2.885, 6.433], [10.573, 2.535, 17.233], [7.325, 9.866, 11.892], [6.188, 8.742, 11.945], [0.607, 7.782, 6.566], [10.464, 1.224, 16.264], [0.201, 0.11, 6.687], [8.82, 10.105, 11.35], [7.057, 4.746, 11.754], [1.337, 9.532, 14.188], [10.656, 6.808, 20.371], [6.085, 4.164, 16.026], [1.792, 2.91, 8.025], [9.182, 0.542, 6.376], [7.007, 5.928, 10.677], [7.927, 2.037, 9.915], [9.522, 5.233, 7.786], [6.435, 2.207, 10.493], [1.641, 2.409, 10.524], [10.381, 8.952, 9.122], [7.81, 1.194, 6.873], [5.103, 0.162, 6.909], [3.623, 8.076, 7.455], [0.4, 4.607, 9.778], [1.9, 4.54, 12.418], [5.194, 0.178, 8.517], [0.514, 9.245, 5.852], [6.644, 5.122, 7.46], [0.252, 3.848, 5.96], [9.777, 5.136, 6.199], [6.662, 8.126, 14.793], [6.606, 1.515, 16.739], [8.309, 4.967, 5.477], [7.719, 0.968, 19.32], [5.692, 8.296, 22.736], [5.693, 5.577, 22.552], [2.195, 6.832, 24.134], [2.194, 5.578, 22.552], [4.086, 4.417, 20.863], [9.23, 5.448, 20.256], [5.69, 1.576, 24.125], [9.074, 0.442, 16.287], [3.94, 0.283, 24.49], [3.964, 9.798, 20.723], [7.441, 9.414, 23.022], [0.442, 4.169, 23.04], [2.189, 3.051, 22.743], [5.826, 0.121, 20.373], [7.438, 2.723, 24.56], [9.188, 1.576, 24.128], [9.191, 3.054, 22.747], [8.469, 3.21, 15.383], [6.611, 5.742, 17.296], [3.703, 2.089, 17.54], [7.441, 7.978, 24.556], [2.185, 0.328, 22.539], [9.196, 5.582, 22.558], [9.188, 0.329, 22.539], [2.194, 8.298, 22.736], [8.367, 5.816, 16.26], [0.439, 2.723, 24.561], [5.69, 0.325, 22.538], [3.084, 0.903, 14.893], [3.941, 4.166, 23.032], [9.761, 4.463, 16.604], [2.297, 4.472, 18.869], [5.541, 5.782, 20.314], [3.943, 7.98, 24.555], [1.974, 5.989, 20.254], [7.234, 3.012, 19.48], [0.599, 3.131, 19.292], [7.569, 6.112, 19.198], [3.837, 6.988, 20.408], [5.692, 6.83, 24.135], [10.414, 8.004, 16.156], [8.149, 7.858, 14.118], [2.321, 9.916, 18.722], [7.438, 0.282, 24.495], [3.945, 5.535, 24.507], [2.398, 2.172, 20.04], [5.722, 9.706, 18.612], [5.28, 6.896, 18.34], [3.942, 9.414, 23.018], [7.181, 4.415, 20.965], [5.422, 2.026, 19.983], [7.442, 5.535, 24.512], [6.824, 9.204, 15.968], [9.192, 8.301, 22.744], [0.489, 9.487, 20.945], [9.256, 10.328, 20.325], [5.692, 3.05, 22.74], [0.45, 5.535, 24.515], [2.188, 1.576, 24.127], [3.74, 9.03, 16.801], [1.989, 0.294, 20.464], [7.478, 10.35, 17.391], [7.446, 9.52, 20.949], [0.443, 9.416, 23.02], [0.437, 0.281, 24.495], [9.194, 6.833, 24.14], [3.979, 8.373, 18.72], [7.441, 4.168, 23.037], [0.63, 4.375, 20.924], [3.939, 2.724, 24.556], [0.446, 7.979, 24.554], [2.899, 6.865, 11.614], [5.716, 8.571, 13.497], [10.662, 1.196, 19.841], [6.122, 6.726, 15.407], [3.183, 0.389, 16.81], [0.477, 1.533, 14.729], [1.904, 8.648, 11.999], [9.375, 9.354, 18.548], [9.987, 8.589, 14.321], [6.435, 3.084, 13.678], [2.025, 7.416, 18.554], [0.612, 7.26, 13.254], [10.226, 4.949, 18.455], [7.827, 3.638, 17.684], [1.081, 0.121, 16.778], [3.976, 2.171, 11.934], [5.608, 3.249, 11.933], [7.352, 4.956, 14.081], [0.699, 8.75, 17.801], [0.626, 5.31, 13.621], [9.134, 3.301, 19.946], [5.587, 4.348, 18.762], [4.501, 4.889, 12.158], [3.884, 3.208, 19.176]]}, "run_times": ["melt and quench of 2 cells with the learned potential PET-MAD, 64 runs (168 atoms): 2,030 to 7,468 s each on 4 vCPUs (AMD EPYC, Intel Xeon).", "r²SCAN relaxation, 128 runs (168 atoms): 374 to 7,427 s each on 16 vCPUs (AMD EPYC, Intel Xeon).", "HSE06 single point, 3 runs (168 atoms): 549 to 1,929 s each on 16 vCPUs (AMD EPYC, Intel Xeon)."]}